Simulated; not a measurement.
{"formula": "K2PaF6", "space_group": "P-62m", "property": "magnetic ground state among collinear orders", "method": {"name": "r²SCAN", "program": "dft", "known_error": "On compounds of Ce, Yb and the actinides in our tests, it told rightly whether a magnet has a net moment or is an antiferromagnet in 29 of 41, and gave moments to 30 of 43 that have no magnetic order. Its competing phases and elements may have used any of our builds. Put on one zero, their energies agreed within 0.13 meV per atom in nine of ten, but about one magnetic run in fifty ended in another state."}, "notes": ["The moments are spins alone, and a site's is that within a sphere whose radius is about 0.4 of its atom's shortest bond.", "The values with spin–orbit coupling rest on a further run, with no atom moved and the spins started along c. All the others leave it out.", "Few compounds of Pa have been made, so a missing competing phase is likelier than usual.", "A partly filled 5f shell has several states in r²SCAN, and a calculation can end in one that is up to 0.1 eV per atom above the lowest, with another gap and another ranking of the magnetic orders.", "The moments on protactinium are the spins alone, without the orbital moment, which opposes the spin and is usually as large or larger. The real moments on protactinium, and their order, may be quite different, or they may vanish.", "The fillings of the 5f orbitals in these states weren't compared, so some of the difference between them may not be a coupling of the spins.", "r²SCAN puts the filled 5f levels of protactinium too high and the empty ones too low, so the real gap may be much wider than r²SCAN's, as it was by 1.5 to 2 eV in our tests of three dioxides.", "With spin–orbit coupling a gap in r²SCAN is usually too narrow, so it needn't be nearer the real one than the gap without."], "caution": "Some of these results are doubtful; see the notes after them.", "values": {"magnetic_order": "antiferromagnetic", "kind_of_order_is_decided_in_this_method": true, "net_moment_μB_per_formula_unit": 0.0, "site_moments_μB": {"Pa": [0.81, -0.81]}, "with_spin_orbit": {"sizes_of_spin_moments_μB": {"Pa": 0.74}}, "without_it_on_the_same_k_points": {"sizes_of_spin_moments_μB": {"Pa": 0.81}}, "list_of_orders": [{"order": "the ground state's order (spins opposed in half of the Pa–Pa pairs at 3.73 Å and 1/3 at 6.57 Å)", "energy_meV_per_magnetic_atom": -37}, {"order": "spins opposed in half of the Pa–Pa pairs at 3.73 Å and 2/3 at 6.57 Å", "energy_meV_per_magnetic_atom": -21}, {"order": "spins opposed in half of the Pa–Pa pairs at 3.73 Å and none at 6.57 Å", "energy_meV_per_magnetic_atom": -20}, {"order": "spins opposed in all of the Pa–Pa pairs at 3.73 Å and none at 6.57 Å", "energy_meV_per_magnetic_atom": -4.6}, {"order": "parallel spins", "energy_meV_per_magnetic_atom": 0}]}, "structure": {"cell": {"a": 6.565, "c": 3.741}, "sites": [["K", "2c", "1/3", "2/3", 0], ["Pa", "1b", 0, 0, 0.5], ["F", "3f", 0.23, 0, 0], ["F", "3g", 0.6537, 0, 0.5]], "relaxed_in": "r²SCAN", "starting_structure": "a calculated one from the Open Quantum Materials Database"}, "ground_state": {"method": "r²SCAN", "program": "dft", "energy_above_hull_meV_per_atom": 0}, "notes_on_the_results": {"notes": ["By their coarse meshes of k-points, the list's energies can be several meV off.", "Spins are opposed in half of the Pa–Pa pairs at 3.74 Å. The spins form (101) layers 3.1 Å apart, two up and two down.", "This is the lowest state found from eight collinear starts. The list's distances and energies, per Pa, are from rougher runs with fewer k-points, on the structure relaxed from parallel spins. With the two compared states relaxed and with the full k-points, this state lies 39 meV per Pa below parallel spins. The list leaves out further states, from −4.6 up.", "The ground state's band edges weren't searched for again with spin–orbit coupling, so its gap with that may be too wide."]}}